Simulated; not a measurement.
{"formula": "Ba4Ta2O9", "space_group": "P6_3/m", "property": "core-level shift in X-ray photoemission", "of": {"line": "Ba 3d", "reference": "barium, in space group 229"}, "method": {"name": "r²SCAN without spin–orbit coupling, with a core electron taken out of one atom in a supercell of 90 atoms, and the valence electrons relaxed (ΔSCF). Our own script subtracts the reference crystal's result", "program": "VASP 6.6.1, with our DFT code and pydefect 0.10.1 for a charged supercell's images", "known_error": "In our tests on 16 lines of oxides with a gap, 11 shifts were 0.4 to 1.5 eV above the measured ones, by 1.1 on average, and the others, which were Ti's and those of the narrow-gap Bi₂O₂Se, were up to 0.8 below them."}, "notes": ["The hole leaves the supercell charged. The screening part includes a correction of +0.42 eV for its periodic images, with the electrons' permittivity of 3.4 to 3.8 that our DFT code gives in r²SCAN.", "Counted from the valence band's top, as the known error's measurements of such crystals are too, a shift tells as much of that top as of the atom's charge. Counted from the Fermi level, as most spectra are, the line would lie higher by up to that top's real distance from the conduction band. The top is r²SCAN's, whose error differs between kinds of state, so a small shift between two crystals with unlike tops may be the functional's.", "The sites of Ba are numbered as the structure lists them, and a value without a site is the mean over its atoms.", "A positive shift is a higher binding energy than the reference's. The initial-state part is from the level's depth in the ground state, and the screening part is positive where the hole is screened less well than in the reference. Satellites, vibrations and surfaces are left out.", "The level's depth is from the crystal's own cell, and the screening part from two runs of the supercell with the same settings, with the hole and without. There the hole's atom is a species of its own, and the others may have softer PAW files.", "The reference was calculated at its measured structure.", "The remaining notes are on the crystal's structure and ground state.", "In a wide-gap oxide of Ti, V, Nb, Ta, Mo or W, the gap in r²SCAN is typically 0 to 15% below the measured edge of absorption, by our tests."], "values": {"binding_energy_from_the_valence_band_top_eV": 778.13, "binding_energy_shift_eV": -2.37, "initial_state_part_eV": -4.35, "screening_part_eV": 1.97, "binding_energy_from_the_valence_band_top_by_site_eV": {"Ba1": 778.29, "Ba2": 777.53, "Ba3": 778.34}, "binding_energy_shift_by_site_eV": {"Ba1": -2.21, "Ba2": -2.97, "Ba3": -2.16}, "initial_state_part_by_site_eV": {"Ba1": -4.2, "Ba2": -4.95, "Ba3": -4.12}, "screening_part_by_site_eV": {"Ba1": 1.99, "Ba2": 1.98, "Ba3": 1.96}, "counted_from": "the valence band's top", "reference_counted_from": "the Fermi level"}, "structure": {"cell": {"a": 6.095, "c": 16.527}, "sites": [["Ba", "2a", 0, 0, 0.25], ["Ba", "2b", 0, 0, 0], ["Ba", "4f", "1/3", "2/3", 0.1336], ["Ta", "4f", "1/3", "2/3", 0.6596], ["O", "6h", 0.4739, 0.046, 0.25], ["O", "12i", 0.1089, 0.3562, 0.6084]], "relaxed_in": "r²SCAN", "starting_structure": "a calculated one from the Materials Project"}, "ground_state": {"method": "r²SCAN", "program": "our DFT code", "energy_above_hull_meV_per_atom": 0, "magnetic_order": "none"}, "run_times": {"this_property": ["Our DFT code, r²SCAN DFPT permittivity and Born charges with their ground state (30 atoms, 32 k-points, 32-point k-mesh for the density and further k-points of its own for the field's response): 15 s on 16 vCPUs (AMD EPYC).", "pydefect, image-charge correction: 2 s on 4 vCPUs (AMD EPYC).", "Its runs, timed or not, include those on its reference."]}}